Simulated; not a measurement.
{"formula": "Mn3Cr2Sb(PO4)6", "space_group": "P1", "property": "effective masses", "method": {"name": "r²SCAN+U without spin–orbit coupling or phonons, as the bare bands' conductivity masses, averaged over each edge's carriers at 300 K", "program": "The DFT code and BoltzTraP2 26.3.1"}, "notes": ["A carrier's mass is the harmonic mean over directions.", "The distance to the next band is the least at one k-point, among the states within 0.1 eV of the edge.", "The moments are held in their order, which a real crystal may have lost at 300 K. Another order, even of nearly the same energy, can halve or double a heavy mass.", "Values are capped at 50 mₑ. A heavier mass is only rough, and the interpolation's noise can make it far too light.", "These masses can depend strongly on the U, and with the same U two codes differed by a quarter in one of our tests. Real carriers in such a crystal may hop as small polarons, which are left out.", "The remaining notes are on the crystal's structure and ground state.", "In our tests on oxides, the gap in r²SCAN with a U missed measured ones by 0.5 eV on average, and was about as often too wide as too narrow.", "r²SCAN+U can choose the wrong magnetic order, or give one to a crystal that really has none.", "With a U, an order of the d orbitals can distort a crystal far more than it really does."], "caution": "Some of these results are doubtful; see the notes after them.", "structure": {"cell": {"a": 8.329, "b": 8.379, "c": 8.421, "alpha": 62.27, "beta": 62.38, "gamma": 62.12}, "sites": [["Mn", "1a", 0, 0, 0], ["Mn", "1a", 0.1939, 0.2046, 0.2077], ["Mn", "1a", 0.685, 0.7129, 0.7108], ["Cr", "1a", 0.335, 0.3492, 0.3511], ["Cr", "1a", 0.8418, 0.8535, 0.8534], ["Sb", "1a", 0.4919, 0.4971, 0.4978], ["P", "1a", 0.086, 0.806, 0.4099], ["P", "1a", 0.2884, 0.6006, 0.9142], ["P", "1a", 0.3953, 0.1016, 0.7969], ["P", "1a", 0.5945, 0.9095, 0.2972], ["P", "1a", 0.7967, 0.4096, 0.1007], ["P", "1a", 0.8944, 0.2982, 0.6123], ["O", "1a", 0.0232, 0.821, 0.2631], ["O", "1a", 0.088, 0.7416, 0.9144], ["O", "1a", 0.0938, 0.2925, 0.4587], ["O", "1a", 0.1634, 0.9616, 0.3562], ["O", "1a", 0.2537, 0.5983, 0.4272], ["O", "1a", 0.2578, 0.0307, 0.8029], ["O", "1a", 0.2691, 0.437, 0.1108], ["O", "1a", 0.3282, 0.188, 0.9457], ["O", "1a", 0.3614, 0.5253, 0.7458], ["O", "1a", 0.4153, 0.2664, 0.5889], ["O", "1a", 0.4286, 0.1069, 0.2841], ["O", "1a", 0.4326, 0.6686, 0.8986], ["O", "1a", 0.5154, 0.747, 0.3541], ["O", "1a", 0.5867, 0.4269, 0.2627], ["O", "1a", 0.6011, 0.9626, 0.7842], ["O", "1a", 0.6611, 0.8778, 0.4485], ["O", "1a", 0.7357, 0.9156, 0.0984], ["O", "1a", 0.7412, 0.3436, 0.5242], ["O", "1a", 0.7759, 0.6129, 0.9598], ["O", "1a", 0.8215, 0.2578, 0.0386], ["O", "1a", 0.8347, 0.4509, 0.6901], ["O", "1a", 0.9049, 0.0957, 0.7503], ["O", "1a", 0.9469, 0.3622, 0.1828], ["O", "1a", 0.9473, 0.7854, 0.6128]], "relaxed_in": "r²SCAN+U (U = 1.7 eV on Mn and 1 eV on Cr)", "starting_structure": "a calculated one from the Materials Project"}, "values": {"electron_mass_mₑ": 4.9, "electron_masses_by_direction_mₑ": {"at 6° from [11−1]": 2.4, "at 9° from [1−11]": 5.5, "at 3° from [1−1−1]": "over 50"}, "electron_density_of_states_mass_mₑ": 5.4, "effective_density_of_conduction_states_at_300_K_per_cm3": 3.2e+20, "distance_to_the_next_conduction_band_of_its_spin_eV": 0.11, "hole_mass_mₑ": 10, "hole_masses_by_direction_mₑ": {"at 4° from a": 5.0, "at 4° from [01−1]": 14, "at 3° from [1−1−1]": "over 50"}, "hole_density_of_states_mass_mₑ": 8.5, "effective_density_of_valence_states_at_300_K_per_cm3": 6.2e+20, "distance_to_the_next_valence_band_of_its_spin_eV": 0.03}, "ground_state": {"method": "r²SCAN+U", "program": "dft", "energy_above_hull_meV_per_atom": 113, "magnetic_order": "antiferromagnetic", "kind_of_order_is_decided_in_this_method": false}, "notes_on_the_results": {"notes": ["Electrons: 2.37 mₑ at 6° from [11−1], 5.49 at 9° from [1−11] and 210 at 3° from [1−1−1], with a harmonic mean of 4.93. Their density-of-states mass, with all bands and valleys, is 5.41 mₑ. At the edge's own wavevector, the next band of its spin lies 0.18 eV higher. Among the states within 0.1 eV of the edge, that vertical distance falls to about 0.11 eV.", "Holes: 4.96 mₑ at 4° from a, 14.4 at 4° from [01−1] and 63 at 3° from [1−1−1], with a harmonic mean of 10.5. Their density-of-states mass, with all bands and valleys, is 8.50 mₑ. At the edge's own wavevector, the next band of its spin lies 0.17 eV lower. Among the states within 0.1 eV of the edge, that vertical distance falls to about 0.03 eV.", "The gap of these bands, 0.33 eV, is well under HSE06's, 1.13, but HSE06 can overstate the gaps of such compounds, so either may be the nearer.", "The real crystal may be a metal, without these band edges.", "The magnetic cell is twice as large as the crystal's primitive cell. That folds the bands, so the next band can be the same one, brought from another wavevector.", "The remaining notes are on the crystal's structure and ground state.", "The crystal's relaxation began in space group R3 with 36 atoms in the primitive cell, and didn't keep that symmetry.", "The magnetic order is undecided, since the lowest states are too close to rank with confidence.", "The gap depends on the order: in r²SCAN+U and on the same k-points, another state, with a net moment of 20.0 μB per formula unit, has no gap.", "The ground state's band edges weren't searched for again with spin–orbit coupling, so its gap with that may be too wide."], "on_the_method": {"known_error": "We have no test on magnets or on bands as narrow as its electrons' and holes', whose masses depend strongly on the functional and the U, and whose real carriers often hop as small polarons."}}, "run_times": {"this_property": ["r²SCAN+U single point with band energies, 8 runs (72 atoms, 105 k-points, spin-polarised): from 7.3 min (bands at 36 k-points) to 24 min (bands at 160 k-points) on 16 vCPUs, summing to 1.9 h.", "BoltzTraP2, band interpolation and Boltzmann transport (72 atoms, 14 bands, 522 irreducible k-points): 5 s on 4 vCPUs (AMD EPYC).", "Together these used 31 vCPU-hours."]}}